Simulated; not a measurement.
{"formula": "ZnCN2", "space_group": "I-42d", "property": "barrier to an ion's migration", "of": {"ion": "Zn", "charge": 2, "mechanism": "vacancy", "path": "the easiest"}, "method": {"name": "r²SCAN in a supercell, on paths from nudged elastic bands in the learned potential PET-MAD", "program": "The DFT code, with UPET 0.3.1 and ASE 3.30 for the paths", "known_error": "For doubly charged ions in crystals without moments we have compared only four barriers with measurements, which plain r²SCAN missed by 0.1 to 0.3 eV, three of them too low."}, "notes": ["The barrier is the least energy, above the lowest form of one isolated vacancy, at which the hops that were found join into an endless path. The energy to make the vacancy, its binding to other defects, and zero-point motion are left out.", "The supercell has 48 atoms and repeats every 8.8 Å, with the crystal's lattice held. The vacancy is made by removing Zn²⁺, against a uniform background charge, so no polaron goes with it.", "The potential's own values and the size corrections come from structures that the learned potential PET-MAD relaxed and DFT didn't. The potential was trained on r²SCAN, and has no notion of charge.", "Each energy has its own size correction, for the strain between the defect and its periodic copies, which the potential finds in a cell of 240 atoms.", "Fixed settings of the search for hops, unless a run says otherwise: BFGS relaxes the defect's forms to 0.015 eV/Å or for 150 steps, whichever comes first. A band starts with 5 to 9 images between its ends, and has springs of 1 eV/Å² and the improved tangent. FIRE moves it to 0.3 eV/Å or for 25 steps, and then, with its top image climbing and looser limits for the others, to 0.04 eV/Å or for 80 steps. A band that passes a resting place is split there. A top image that hasn't settled is then moved on its own, by BFGS. A hop is given up if its ends relax to other places, if over 0.12 eV/Å is left on its top image, or if an atom jumps over 2.2 Å between images. In a larger cell BFGS relaxes each form and saddle to 0.01 eV/Å or for 110 steps, with a saddle kept from moving along its band. Any band still running 120 minutes into the search is stopped, and so is any relaxation at 180 minutes.", "Fixed settings of DFT's correction of a hop: it takes up to 10 quasi-Newton steps, which start from the potential's force constants and move no atom over 0.2 Å. They end once the next is predicted to change the energy by under 0.02 eV, or 0.06 after the last that is allowed, and that change is added. A saddle whose first forces reach 0.15 eV/Å (rms) is also tested by a step off it, if any step is left.", "The remaining notes are on the crystal's structure and ground state.", "The gap in r²SCAN is typically 20 to 30% too narrow, by our tests."], "caution": "Some of these results are doubtful; see the notes after them.", "values": {"barrier_eV": 0.66, "path_crosses_the_crystal": "in all three directions", "hops_calculated_in_DFT": [{"between": "two Zn sites", "length_Å": 3.44, "saddle_above_the_lowest_form_eV": 0.66}, {"between": "two Zn sites", "length_Å": 4.47, "direction": "in the ab plane", "saddle_above_the_lowest_form_eV": 0.77}], "energy_above_the_lowest_form_eV": {"the form that turned up along a path": 0.0, "the plain vacancy": 0.04}, "neighbours_of_the_moving_ion": {"at_the_limiting_saddle": "3 N at 1.87 to 2.06 Å, 1 more N at 2.53 Å and 3 C at 2.65 to 2.74 Å", "nearest_other_atom_there": "N at 3.07 Å", "nearest_N_there_had_they_not_moved": "1.57 to 2.23 Å", "nearest_N_when_it_is_on_its_lattice_site": "4 at 1.98 to 2.03 Å"}, "size_correction_in_the_barrier_eV": -0.05, "by_the_learned_potential_alone": {"barrier_eV": 0.77, "energies_along_the_limiting_hop_without_size_correction_eV": [0.07, 0.12, 0.23, 0.1, 0.0, 0.12, 0.64, 0.82, 0.61, 0.19, 0.07], "limiting_hop_bows_by_Å": 0.6}}, "structure": {"cell": {"a": 8.785, "c": 5.412}, "sites": [["Zn", "8d", 0.0464, 0.25, 0.125], ["C", "8d", 0.5686, 0.25, 0.125], ["N", "16e", 0.0724, 0.6913, 0.4201]], "relaxed_in": "r²SCAN", "starting_structure": "a measured one from the Crystallography Open Database"}, "ground_state": {"method": "r²SCAN", "program": "dft", "energy_above_hull_meV_per_atom": 0, "magnetic_order": "none"}, "notes_on_the_results": {"notes": ["As the potential relaxes it, without DFT, the vacancy can rest in several forms. The lowest turned up only along one of the paths, and is split, with one Zn between two empty sites that lie 3.44 Å apart (that Zn has 4 N at 1.88 to 2.03 Å and 4 C at 2.76 to 3.06 Å). Another, which is 0.12 eV higher, is on a single site.", "In the potential, and before any correction for the cell's size, the limiting hop has a resting place on the way, 0.82 eV below the saddle.", "On the potential's vacancy and saddle, r²SCAN found forces of 0.24 eV/Å (rms). Relaxing them in r²SCAN moved atoms by up to 0.12 Å. That took 2 steps for the vacancy and 2 steps for the saddle.", "In the supercell the potential has 0.82 eV for the saddle that limits its own easiest path, and on the same structures, with no atom moved, a second potential, PET-OMat, has 0.75 eV.", "The search follows a limited number of forms and hops, and can miss a lower path. Of 3 candidate hops, 2 were followed to a saddle.", "The remaining notes are on the crystal's structure and ground state.", "Learned potentials relaxed some other structures of this formula and put them higher, and DFT didn't calculate them, so one may still be lower."]}, "run_times": {"this_property": ["The learned potential PET-MAD, relaxations and nudged elastic bands for a vacancy's hops (47 atoms, at least 2 paths, minima and saddles relaxed again with 239 atoms): 9.2 min on 16 vCPUs (AMD EPYC).", "The learned potential PET-MAD, finite-difference Hessian to precondition DFT's steps, 4 runs (47 atoms): 22 to 36 s each on 4 vCPUs, summing to 1.8 min.", "r²SCAN single point, 12 runs (47 atoms, 1 k-point, charged cell): 10 to 29 s each on 4 vCPUs (AMD EPYC), summing to 2.5 min.", "Together these used 2.7 vCPU-hours."]}}